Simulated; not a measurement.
{"reaction": "[Ga(H₂O)₆]³⁺ + C₆H₆NO₆³⁻ ⇌ [Ga(C₆H₆NO₆)(H₂O)₂] + 4 H₂O", "what": "Binding of C₆H₆NO₆³⁻, to give Ga(III) with 1 × nitrilotriacetate, at a net charge of 0", "ligand": {"name": "nitrilotriacetate", "as_a_neutral_molecule": "C₆H₉NO₆", "SMILES_without_its_movable_protons,_and_with_its_donors_numbered": "[N:1](CC([O-:4])=[O:5])(CC([O-:6])=[O:7])CC([O-:2])=[O:3]"}, "about": "An equilibrium in water at 25 °C and infinite dilution, of the sort that decides what wet etches, cleans and polishes dissolve and keep in solution. A complex here has one central atom, and is given in its lowest form found, with whatever number of bound waters that has. Ions and ligands are crossed to fill series, so many of these species would really precipitate, polymerise or react further, or form too slowly to be seen, and none of that is considered.", "series": ["Binding of C₆H₆NO₆³⁻, to give M(III) with 1 × nitrilotriacetate, at a net charge of 0", "Binding of L, with a charge of −3, to give Ga(III) with 1 × L, at a net charge of 0", "Binding of C₆H₆NO₆³⁻, to give Ga(III) with n × nitrilotriacetate, at a net charge of +3 − 3n"], "method": {"solvent": "There are two models of the water, both inside a continuum. The fuller one gives each solute 12 explicit outer waters, beyond any that are bound to its centre. The other has no outer waters. The continuum has no hydrogen bonds, and hydrates small or highly charged ions too weakly, so without outer waters a reaction that neutralises charge is often too favourable by many powers of ten.", "structures": "The learned potential OrbMol-v2, with a cheap continuum and corrections from DFT, searched the number of bound waters, the donors, the protons' places, the shape and the conformation. The lowest forms were then relaxed in B3LYP-D4 by PySCF, in C-PCM water with SMD's radii, with def2-SVP on H to F, def2-TZVP on heavier atoms (less the main groups' f functions), and diffuse functions on N, chalcogens and halogens. They were ranked by their free energy in ωB97M-V, the main method, less 8 kJ/mol for each bound water, which is our estimate of its gain from outer waters. The lowest was given outer waters, as were any close second and any likely form with one or two more bound waters, which may last only among outer ones. The lowest of those was then taken, by that method and the potential's vibrations, or by DFT's own where those were in doubt. It's used in every method. The model with no outer waters uses the form from which that cluster was begun, which needn't be its own lowest. Except under its clusters, a species is described below as it is with no outer waters.", "outer_waters": "The learned potential searched about 250 arrangements of the outer waters on that form, and B3LYP-D4 relaxed the whole of the likeliest cluster in which the solute keeps its protons and ligands. Its vibrations are from one-sided differences of DFT's forces, less the potential's estimate of their anharmonic error. A solute X has the chemical potential of X(H₂O)₁₂, less that of (H₂O)₁₂ at a twelfth of the liquid's concentration. One minimum so stands for the liquid's many arrangements. Bound waters may come off as it relaxes, which leaves more than 12 outer ones, and those further ones are subtracted at water's own chemical potential. The solute's conformation isn't searched again among the waters, so it may keep an inner hydrogen bond that they would really open. A free ligand, or an ion with only water's ligands, usually has the mean of two or three independent searches. Any CCSD(T) value with outer waters is ωB97M-V's, plus what CCSD(T) changes in the reaction without them, in which each proton is for this counted as H₃O⁺ less H₂O. There is none if a species has another form among the waters.", "free_energies": "All methods share the terms for nuclear motion: a rigid rotor with B3LYP-D4's unscaled harmonic vibrations, from differences of its forces, with Grimme's free-rotor entropy for modes under about 100 cm⁻¹. Small imaginary wavenumbers, which waters' nearly free turns often give, count as real. The terms include the spin's multiplicity and the symmetry number, which for a complex and its clusters is that of its donors on the nearest ideal polyhedron, halved if it's chiral and its ligand isn't. A linear complex has the whole molecule's, if that is larger. Other forms, conformers and orbital degeneracy aren't counted. Solutes are at 1 mol/L, and water is the pure liquid.", "energies": "Final energies are single points by PySCF, in the def2-TZVPD basis with density fitting, in SMD's continuum of water at 25 °C, with SMD18's radii for Br and I and at least 2 Å for each metal. Elements past Kr have def2's scalar-relativistic core potentials, and there is no other relativity, no spin–orbit coupling and no counterpoise correction. The second continuum is C-PCM, with 1.2 times the van der Waals radii (1.32 Å for H, and at least 2.4 Å for metals) and no surface tensions. The values in a vacuum are on the same structures. There most ions with two or more negative charges don't bind their last electrons, which only the basis holds in.", "water": "With outer waters, a water molecule's chemical potential is the step from (H₂O)₁₂ to (H₂O)₁₃, by the means of about 16 searches of each. Without them, it's that of one molecule in the continuum, at 55.34 mol/L.", "properties": "Charges, spins and Wiberg's bond orders are of ωB97M-V's orbitals in SMD, in intrinsic atomic orbitals that are built on the free atoms' Hartree–Fock orbitals. The frontier levels are that calculation's too, where the lowest empty one is often a diffuse state, and the dipole is about the centre of mass.", "tests": "Of 464 species that were searched again with twice the starts, 13 came out over 14 kJ/mol lower with outer waters, which is 2.5 powers of ten in a constant, and 13 as much higher. The largest fall was 25 kJ/mol. Of 925 searches of outer waters on ions that had several, 1 ended over 25 kJ/mol above their middle one, or the lower of two. Such a stray is left out, but wouldn't be noticed in a complex with a ligand, which nearly always has only one. In 189 reactions with no outer waters, ωB97M-V/def2-QZVPPD was 2.9 kJ/mol from the main method on average (4.2% of their free energies' mean size). In 189 reactions with no outer waters, ωB97M-V by Psi4 was 0.9 kJ/mol from the main method on average (1.3% of their free energies' mean size).", "runs": "The runs below include those on rival forms, whose warnings needn't apply to the forms that are used."}, "results": [{"model": "with 12 outer waters", "equation": "[Ga(H₂O)₆]³⁺ + C₆H₆NO₆³⁻ ⇌ [Ga(C₆H₆NO₆)(H₂O)₂] + 4 H₂O", "known_error": "Against 553 binding constants that were measured, or follow from measured constants, ωB97M-V's values with 12 outer waters were 2.5 powers of ten off on average (50% of their mean size), with a mean error of +1.8. The other methods' average misses were: PBE0-D3(BJ) 3.3, r²SCAN-D4 2.9, CCSD(T) 2.5 (on 131). Between like-charged cases that differ only in the ion or the ligand, the 2741 changes were off by 67% of their measured mean size, and 92% of the 1754 of a power of ten or more had the right sign. Within one oxidation state, the 2708 changes were off by 67% of their measured mean size, and 92% of the 1736 of a power of ten or more had the right sign. The check of ωB97M-V, whose marks were 2 powers of ten, 50% and 85%, was missed. For the 80 with a ligand that we class, like this one, as binding by three or more donors, the mean error was +6.2, with a standard deviation of 4.0. For the 7 with this case's charges, the mean error was +5.8, with a standard deviation of 2.9. For the 7 with this ion, the mean error was +3.3, with a standard deviation of 3.2. For the 9 with this ligand, the mean error was +6.3, with a standard deviation of 2.3.", "scatter": "Independent searches of one solute's outer waters scatter by about 6 kJ/mol, which here is a standard deviation of about 1.3 in the value.", "log₁₀ K of binding": {"ωB97M-V": 25.7, "PBE0-D3(BJ)": 28.5, "r²SCAN-D4": 26.6}, "agreement": "The 3 methods agree in sign, and span 2.8, or 11% of ωB97M-V's value. They share the structures and the model of the water, whose errors aren't in that spread."}, {"model": "with no outer waters", "equation": "[Ga(H₂O)₆]³⁺ + C₆H₆NO₆³⁻ ⇌ [Ga(C₆H₆NO₆)(H₂O)₂] + 4 H₂O", "known_error": "Against 553 binding constants that were measured, or follow from measured constants, ωB97M-V's values with no outer waters were 9.3 powers of ten off on average (185% of their mean size), with a mean error of +9.3. The other methods' average misses were: PBE0-D3(BJ) 10.0, r²SCAN-D4 10.1, LC-ωPBE-D3(BJ) 10.4, CCSD(T) 9.1 (on 188). Between like-charged cases that differ only in the ion or the ligand, the 2741 changes were off by 121% of their measured mean size, and 93% of the 1754 of a power of ten or more had the right sign. Within one oxidation state, the 2708 changes were off by 120% of their measured mean size, and 93% of the 1736 of a power of ten or more had the right sign. The check of ωB97M-V, whose marks were 2 powers of ten, 50% and 85%, was missed. For the 80 with a ligand that we class, like this one, as binding by three or more donors, the mean error was +16.8, with a standard deviation of 9.9. For the 7 with this case's charges, the mean error was +27.5, with a standard deviation of 6.1. For the 7 with this ion, the mean error was +16.2, with a standard deviation of 8.6. For the 9 with this ligand, the mean error was +24.1, with a standard deviation of 7.1.", "log₁₀ K of binding": {"ωB97M-V": 49.1, "PBE0-D3(BJ)": 50.1, "r²SCAN-D4": 48.4, "LC-ωPBE-D3(BJ)": 51.8}, "agreement": "The 4 methods agree in sign, and span 3.4, or 7% of ωB97M-V's value. They share the structures and the model of the water, whose errors aren't in that spread.", "in_another_continuum": {"ωB97M-V in C-PCM": 69.1}}], "free_energy's_parts_kJ_per_mol": {"ωB97M-V energy in a vacuum": -3457.9, "ωB97M-V SMD solvation": 3249.2, "B3LYP-D4 nuclear motion, with spin and symmetry": -71.6, "total with no outer waters": -280.4, "ωB97M-V change to the model with outer waters": 133.9, "total with 12 outer waters": -146.5}, "species": [{"species": "[Ga(H₂O)₆]³⁺", "spin": "singlet", "coordination_number": 6, "shape": "octahedral", "bonds_to_the_centre": [{"donor": "H₂O", "B3LYP-D4_lengths_Å": [1.991, 1.992, 1.993, 1.997, 1.997, 1.997], "ωB97M-V_bond_orders": [0.4, 0.4, 0.4, 0.41, 0.41, 0.41]}], "ωB97M-V_charges_e": {"Ga": 1.45, "H₂O, on average": 0.26}, "most_positive_proton": {"on": "O", "ωB97M-V_charge_e": 0.459, "B3LYP-D4_bond_length_Å": 0.974}, "ωB97M-V_levels_eV": {"highest filled": -13.334, "lowest empty": 0.024}, "ωB97M-V_dipole_D": 5.44, "ωB97M-V_SMD_solvation_energy_kJ_per_mol": -2002.0, "B3LYP-D4_zero_point_energy_kJ_per_mol": 399.4, "symmetry_number": 24, "searched": {"relaxations by the learned potential": 264, "constitutions ranked by DFT": 7, "forms that DFT began to relax": 4}, "its_clusters_with_outer_waters": [{"hydrogen_bonds_given_to_the_outer_waters": 12, "hydrogen_bonds_taken_from_them": 1, "ωB97M-V_charge_on_them_e": 1.03, "B3LYP-D4_bonds_to_the_centre_Å": {"H₂O": [1.981, 1.985, 1.989, 1.994, 2.031, 2.034]}, "ωB97M-V_chemical_potential_less_that_with_no_outer_waters_kJ_per_mol": -91.6}, {"hydrogen_bonds_given_to_the_outer_waters": 12, "hydrogen_bonds_taken_from_them": 2, "ωB97M-V_charge_on_them_e": 1.04, "B3LYP-D4_bonds_to_the_centre_Å": {"H₂O": [1.981, 1.982, 1.991, 1.997, 2.013, 2.026]}, "ωB97M-V_chemical_potential_less_that_with_no_outer_waters_kJ_per_mol": -92.7}, {"hydrogen_bonds_given_to_the_outer_waters": 12, "hydrogen_bonds_taken_from_them": 1, "ωB97M-V_charge_on_them_e": 1.04, "B3LYP-D4_bonds_to_the_centre_Å": {"H₂O": [1.988, 1.988, 1.991, 1.993, 2.008, 2.031]}, "ωB97M-V_chemical_potential_less_that_with_no_outer_waters_kJ_per_mol": -103.5}]}, {"species": "C₆H₆NO₆³⁻", "spin": "singlet", "ωB97M-V_most_negative_donor's_charge_e": -0.8, "ωB97M-V_levels_eV": {"highest filled": -8.394, "lowest empty": 1.098}, "ωB97M-V_dipole_D": 8.41, "ωB97M-V_SMD_solvation_energy_kJ_per_mol": -1629.6, "B3LYP-D4_zero_point_energy_kJ_per_mol": 333.8, "symmetry_number": 3, "searched": {"relaxations by the learned potential": 264, "constitutions ranked by DFT": 1, "forms that DFT began to relax": 5}, "its_clusters_with_outer_waters": [{"hydrogen_bonds_given_to_the_outer_waters": 0, "hydrogen_bonds_taken_from_them": 13, "ωB97M-V_charge_on_them_e": -0.99, "ωB97M-V_chemical_potential_less_that_with_no_outer_waters_kJ_per_mol": -47.3}, {"hydrogen_bonds_given_to_the_outer_waters": 0, "hydrogen_bonds_taken_from_them": 12, "ωB97M-V_charge_on_them_e": -0.97, "ωB97M-V_chemical_potential_less_that_with_no_outer_waters_kJ_per_mol": -48.7}, {"hydrogen_bonds_given_to_the_outer_waters": 0, "hydrogen_bonds_taken_from_them": 12, "ωB97M-V_charge_on_them_e": -0.95, "ωB97M-V_chemical_potential_less_that_with_no_outer_waters_kJ_per_mol": -50.7}]}, {"species": "[Ga(C₆H₆NO₆)(H₂O)₂]", "spin": "singlet", "coordination_number": 6, "shape": "octahedral", "opposite_each_other": ["H₂O and amine N of C₆H₆NO₆", "H₂O and carboxyl O of C₆H₆NO₆", "carboxyl O of C₆H₆NO₆ and carboxyl O of C₆H₆NO₆"], "bonds_to_the_centre": [{"donor": "carboxyl O of C₆H₆NO₆", "B3LYP-D4_lengths_Å": [1.95, 1.959, 1.962], "ωB97M-V_bond_orders": [0.46, 0.45, 0.45]}, {"donor": "amine N of C₆H₆NO₆", "B3LYP-D4_lengths_Å": [2.116], "ωB97M-V_bond_orders": [0.33]}, {"donor": "H₂O", "B3LYP-D4_lengths_Å": [2.0, 2.073], "ωB97M-V_bond_orders": [0.4, 0.35]}], "ωB97M-V_charges_e": {"Ga": 1.3, "C₆H₆NO₆": -1.77, "H₂O, on average": 0.24}, "most_positive_proton": {"on": "O", "ωB97M-V_charge_e": 0.455, "B3LYP-D4_bond_length_Å": 0.974}, "ωB97M-V_levels_eV": {"highest filled": -10.182, "lowest empty": 0.53}, "ωB97M-V_dipole_D": 13.81, "ωB97M-V_SMD_solvation_energy_kJ_per_mol": -259.2, "B3LYP-D4_zero_point_energy_kJ_per_mol": 481.1, "symmetry_number": 1, "searched": {"relaxations by the learned potential": 308, "constitutions ranked by DFT": 32, "forms that DFT began to relax": 9}, "other_forms": [{"form": "[Ga(C₆H₆NO₆)(H₂O)]", "spin": "singlet", "shape": "trigonal bipyramidal", "donors": {"amine N of C₆H₆NO₆": 1, "carboxyl O of C₆H₆NO₆": 3, "H₂O": 1}, "free_energy_above_it_with_no_outer_waters_kJ_per_mol": {"ωB97M-V": 12.5, "PBE0-D3(BJ)": 6.9, "r²SCAN-D4": 15.0, "LC-ωPBE-D3(BJ)": 6.6}}], "B3LYP-D4_harmonic_wavenumbers_cm⁻¹": "21 69 74 96 103 118 137 169 171 184 192 217 238 249 283 298 318 346 371 378 399 402 414 448 482 522 528 551 574 636 639 681 732 742 754 756 918 923 951 964 972 984 1019 1124 1138 1232 1291 1307 1327 1336 1348 1358 1369 1378 1416 1422 1453 1573 1585 1668 1678 1686 3080 3083 3086 3142 3146 3147 3715 3727 3787 3808", "B3LYP-D4_atoms_Å": "Ga 0.000 0.000 0.000; N 1.027 1.828 -0.284; C 0.248 2.839 0.485; C -0.994 2.294 1.196; O -1.250 1.034 1.082; O -1.690 3.078 1.845; C 2.374 1.596 0.282; C 2.333 0.572 1.421; O 1.325 -0.243 1.427; O 3.252 0.529 2.240; C 0.983 2.063 -1.743; C -0.266 1.438 -2.374; O -0.821 0.469 -1.716; O -0.661 1.833 -3.472; H -0.085 3.643 -0.185; H 0.887 3.298 1.252; H 3.019 1.164 -0.497; H 2.838 2.528 0.632; H 1.032 3.133 -1.987; H 1.845 1.566 -2.212; O 1.253 -1.204 -1.131; O -1.130 -1.611 0.359; H 1.741 -1.894 -0.650; H 0.862 -1.628 -1.914; H -1.684 -1.569 1.159; H -0.683 -2.476 0.369", "its_clusters_with_outer_waters": [{"hydrogen_bonds_given_to_the_outer_waters": 4, "hydrogen_bonds_taken_from_them": 7, "ωB97M-V_charge_on_them_e": 0.06, "B3LYP-D4_bonds_to_the_centre_Å": {"carboxyl O of C₆H₆NO₆": [1.968, 1.98, 1.982], "amine N of C₆H₆NO₆": [2.142], "H₂O": [1.953, 1.998]}, "ωB97M-V_chemical_potential_less_that_with_no_outer_waters_kJ_per_mol": -47.1}], "the_first_cluster's_B3LYP-D4_atoms_Å": "Ga 0.000 0.000 0.000; N 1.134 1.732 -0.550; C 0.427 2.898 0.044; C -0.836 2.554 0.836; O -1.180 1.312 0.898; O -1.466 3.468 1.372; C 2.465 1.508 0.053; C 2.365 0.682 1.336; O 1.284 0.006 1.510; O 3.317 0.643 2.129; C 1.101 1.734 -2.028; C -0.171 1.069 -2.559; O -0.843 0.345 -1.745; O -0.485 1.203 -3.755; H 0.132 3.602 -0.747; H 1.099 3.441 0.723; H 3.085 0.923 -0.641; H 2.989 2.451 0.259; H 1.190 2.748 -2.441; H 1.943 1.140 -2.412; O 1.257 -1.217 -0.964; O -1.148 -1.465 0.591; H 1.828 -1.825 -0.419; H 0.903 -1.763 -1.737; H -1.733 -1.234 1.364; H -0.667 -2.347 0.784; O 0.826 2.950 -5.464; H 1.736 2.628 -5.552; H 0.401 2.319 -4.838; O -2.524 -0.338 2.583; H -2.337 0.498 2.101; H -3.481 -0.372 2.728; O -1.714 -1.330 -4.079; H -2.024 -1.523 -4.977; H -1.414 -0.393 -4.090; O 0.430 -2.711 -2.949; H -0.004 -3.470 -2.501; H -0.303 -2.252 -3.419; O -0.047 -0.462 3.941; H -0.977 -0.424 3.639; H 0.469 -0.216 3.145; O -2.756 -2.419 -1.642; H -2.455 -1.988 -2.470; H -2.288 -1.947 -0.926; O 3.364 -2.136 2.920; H 3.312 -1.162 2.829; H 2.496 -2.419 3.297; O -1.058 -4.543 -1.420; H -1.800 -3.891 -1.520; H -1.410 -5.403 -1.694; O 5.630 2.135 1.765; H 6.068 1.779 0.978; H 4.806 1.604 1.851; O 0.051 -3.719 0.954; H -0.321 -4.186 0.168; H 1.001 -3.564 0.742; O 2.658 -2.960 0.466; H 3.344 -3.489 0.031; H 3.027 -2.670 1.347; O 0.861 -3.045 3.750; H 0.441 -2.157 3.872; H 0.474 -3.389 2.925"}], "run_times": ["a search by a learned potential (OrbMol-v2, with a cheap continuum), with single points by B3LYP-D4 in C-PCM water in PySCF, 2 runs (3 to 22 atoms): 18 to 231 s each on 8 vCPUs (AMD EPYC).", "relaxation of the likeliest forms by B3LYP-D4 in C-PCM water, in PySCF, 2 runs (19 atoms): 287 to 450 s each on 8 vCPUs (AMD EPYC).", "a search by a learned potential (OrbMol-v2, with a cheap continuum), with single points and forces by B3LYP-D4 in C-PCM water in PySCF (22 atoms): 124 s on 8 vCPUs (Intel Xeon).", "relaxation of the likeliest forms by B3LYP-D4 in C-PCM water, in PySCF (3 atoms): 17 s on 4 vCPUs (AMD EPYC).", "vibrations by B3LYP-D4 in C-PCM water, in PySCF (3 atoms): 5 s on 4 vCPUs (AMD EPYC).", "def2-TZVPD single points in PySCF, in four functionals in SMD water, and in ωB97M-V also in C-PCM and a vacuum, 8 runs (3 to 19 atoms): 11 to 880 s each on 4 vCPUs (AMD EPYC, Intel Xeon).", "vibrations by B3LYP-D4 in C-PCM water, in PySCF, 4 runs (19 to 26 atoms): 291 to 1,535 s each on 16 vCPUs (AMD EPYC, Intel Xeon).", "a search of outer waters by a learned potential (OrbMol-v2, with a cheap continuum), 7 runs (55 to 62 atoms): 715 to 1,795 s each on 32 vCPUs (AMD EPYC, Intel Xeon).", "relaxation with outer waters by B3LYP-D4 in C-PCM water, in PySCF, 6 runs (55 atoms): 715 to 1,030 s each on 16 vCPUs (AMD EPYC, Intel Xeon).", "vibrations with outer waters by B3LYP-D4 in C-PCM water, in PySCF, 16 runs (55 to 62 atoms): 1,542 to 3,497 s each on 32 vCPUs (AMD EPYC, Intel Xeon).", "def2-TZVPD single points in PySCF, in three functionals in SMD water, 3 runs (55 atoms): 912 to 1,044 s each on 16 vCPUs (AMD EPYC).", "a search by a learned potential (OrbMol-v2, with a cheap continuum), with single points by B3LYP-D4 in C-PCM water in PySCF (19 atoms): 186 s on 16 vCPUs (AMD EPYC).", "def2-TZVPD single points in PySCF, in three functionals in SMD water, 4 runs (55 to 62 atoms): 986 to 1,376 s each on 32 vCPUs (AMD EPYC, Intel Xeon).", "a search by a learned potential (OrbMol-v2, with a cheap continuum), with single points and forces by B3LYP-D4 in C-PCM water in PySCF (35 atoms): 1,499 s on 16 vCPUs (AMD EPYC).", "relaxation of the likeliest forms by B3LYP-D4 in C-PCM water, in PySCF (29 atoms): 1,118 s on 16 vCPUs (AMD EPYC).", "def2-TZVPD single points in PySCF, in four functionals in SMD water, and in ωB97M-V also in C-PCM and a vacuum, 4 runs (23 to 29 atoms): 566 to 923 s each on 8 vCPUs (AMD EPYC).", "relaxation with outer waters by B3LYP-D4 in C-PCM water, in PySCF (62 atoms): 1,129 s on 32 vCPUs (AMD EPYC)."]}